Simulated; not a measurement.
{"formula": "Ta4Nb3Ni6", "space_group": "R-3m", "property": "relaxed structure and formation energy", "method": {"name": "r²SCAN", "program": "dft", "known_error": "On alloys and other crystals with few anions or none in our tests, it missed measured formation enthalpies by 0.05 eV per atom and volumes by 1.5% on average. Its competing phases and elements may have used any of our builds. Put on one zero, their energies agreed within 0.13 meV per atom in nine of ten, but about one magnetic run in fifty ended in another state."}, "notes": ["A learned potential took the relaxation's first steps, and DFT finished it. No distortion of lower symmetry was looked for, except any that an order of spins or orbitals brings, so the crystal may be unstable against one.", "The values with spin–orbit coupling rest on a further run, with no atom moved. All the others leave it out.", "The hull is built from a list of measured and predicted phases of these elements, in the same method. Most of those were relaxed by a learned potential and then loosely by DFT, which in a few left the potential's cell as it was.", "In our tests the cohesive energies of 22 transition metals missed by 0.4 eV per atom on average, and a compound carries its elements' errors in proportion.", "The states at the Fermi level are averaged over about 0.1 eV.", "A label such as Ta1 counts that element's sites, in the structure's order.", "The formation energy is relative to bcc Ta, bcc Nb and ferromagnetic fcc Ni.", "Our list of phases has no other structure of this formula, so none was compared."], "structure": {"cell": {"a": 4.886, "c": 26.904}, "sites": [["Ta", "6c", 0, 0, 0.1642], ["Ta", "6c", 0, 0, 0.4506], ["Nb", "3a", 0, 0, 0], ["Nb", "6c", 0, 0, 0.3452], ["Ni", "18h", 0.164, 0.836, 0.7458]], "relaxed_in": "r²SCAN", "before_relaxation": {"source": "a guess, made by putting other elements into another crystal's structure, and relaxing or resizing it with learned potentials", "space_group": "R-3m", "cell": {"a": 4.902, "c": 26.897}, "sites": [["Ta", "6c", 0, 0, 0.1647], ["Ta", "6c", 0, 0, 0.4509], ["Nb", "3a", 0, 0, 0], ["Nb", "6c", 0, 0, 0.3448], ["Ni", "18h", 0.1642, 0.8358, 0.7464]]}}, "values": {"formation_energy_eV_per_atom": -0.248, "energy_above_hull_meV_per_atom": 4, "cohesive_energy_eV_per_atom": 6.33, "band_gap_eV": 0.0, "states_at_fermi_level_per_eV_per_atom": 1.03, "unenhanced_sommerfeld_coefficient_mJ_per_K2_per_mol_of_atoms": 2.44, "density_g_per_cm3": 12.13, "volume_Å3_per_atom": 14.26, "magnetic_order": "none", "formation_energy_with_spin_orbit_eV_per_atom": -0.252, "band_gap_with_spin_orbit_eV": 0.0, "states_at_fermi_level_with_spin_orbit_per_eV_per_atom": 1.05, "dimensions_of_bonding": 3, "is_polar": false, "nearest_neighbours_Å": {"Ni–Ni": 2.4, "Nb–Ni": 2.57, "Ta–Ni": 2.65}, "neighbours": {"Ta1": "6 Ni (3 at 2.70 and 3 at 2.79 Å) and 9 Ta (3 at 2.82, 3 at 3.09 and 3 at 3.15 Å)", "Ta2": "6 Ni at 2.65 Å, 7 Ta (1 at 2.66, 3 at 3.09 and 3 at 3.15 Å) and 1 Nb at 2.83 Å", "Nb1": "6 Ni at 2.57 Å and 6 Nb at 2.84 Å [icosahedron]", "Nb2": "9 Ni (3 at 2.81 and 6 at 3.04 Å), 1 Ta at 2.83 Å and 6 Nb (3 at 2.84 and 3 at 2.89 Å)", "Ni": "4 Ni (2 at 2.40 and 2 at 2.48 Å), 4 Nb (1 at 2.57, 1 at 2.81 and 2 at 3.04 Å) and 4 Ta (2 at 2.65, 1 at 2.70 and 1 at 2.79 Å) [icosahedron]"}, "lowest_mixture_of_other_formulas": [{"formula": "Ta5Nb2Ni6", "space_group": "R-3m", "share_of_atoms": 0.75, "formation_energy_eV_per_atom": -0.262, "structure_is_by_analogy": true}, {"formula": "TaNb6Ni6", "space_group": "R-3m", "share_of_atoms": 0.25, "formation_energy_eV_per_atom": -0.224, "structure_is_by_analogy": true}], "energy_above_that_mixture_meV_per_atom": 4}, "notes_on_the_results": {"notes": ["The relaxed crystal is itself among the listed phases, one built by analogy with a form of Ta₄Nb₃Co₆.", "No lower state came from starting with parallel or opposed spins."]}, "run_times": {"relaxation_and_ground_state": ["The learned potential PET-OMat, first guess at the structure, which DFT may not use (13 atoms): 11 s on 4 vCPUs (Intel Xeon).", "r²SCAN single point, 16 runs (13 atoms): from 13 s (196 k-points, light settings) to 39 s (196 k-points, spin-polarised, light settings) on 4 vCPUs (AMD EPYC), summing to 6.6 min.", "r²SCAN single point, 5 runs (spin-polarised, light settings): from 17 s (26 atoms, 98 k-points) to 38 s (26 atoms, 128 k-points) on 16 vCPUs (AMD EPYC), summing to 2.1 min.", "r²SCAN relaxation (13 atoms, 256 k-points, 6 steps): 12 s on 16 vCPUs (AMD EPYC).", "r²SCAN single point with band energies (13 atoms, 256 k-points, bands at 150 k-points): 14 s on 16 vCPUs (AMD EPYC).", "r²SCAN single point with density of states (13 atoms, 108 k-points, 864-point k-mesh for the density of states): 12 s on 16 vCPUs (AMD EPYC).", "r²SCAN+SOC single point with density of states (13 atoms, 108 k-points, 864-point k-mesh for the density of states): 29 s on 16 vCPUs (AMD EPYC).", "Together these used 79 vCPU-minutes."]}}